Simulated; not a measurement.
{"formula": "ScMg4Ga5", "space_group": "P4/mmm", "property": "orbital make-up of the electronic states", "method": {"name": "r²SCAN, with Löwdin's projections of the states", "program": "our DFT code", "known_error": "In our tests on 61 crystals, our DFT code and VASP agreed within 0.05 eV on a centre and 1 point on a share nine times in ten, but another choice of orbitals often changes a share by 10 to 60% of itself, and typically moves a centre by 0.1 eV, or by 0.3 for an early metal's d and 0.7 for a metal's p."}, "notes": ["Our DFT code projects the states on free atoms' orbitals, made orthogonal by Löwdin's method, and our own script averages over energy, so counts and shares are approximate.", "A shell's centre is the mean energy of the middle 80% of its filled states, over all its element's atoms, and its marks are the means around their 10% and 90% points. Its count includes its share of the bonds, so a formally empty shell has one too.", "Energies are from the Fermi level, and states are counted down to −17 eV. A shell may have gaps between its marks, so its centre is a mean and needn't be a level. Weight in a distant band can pull a mark far out, and the centre too.", "Densities of states are of both spins, and are converged to about 5%, except beside narrow peaks and in dips. Those at the Fermi level are averaged over about 0.1 eV, so beside a steep edge they take in its tail.", "The rest of the states lies in shells that aren't named, such as most elements' outer s, or in no orbital, as between the atoms. Most metals' empty p shells aren't projected on, so their neighbours' counts and shares take in part of that weight.", "The d shell of Sc is wide enough to take in part of the neighbours' states, so its weight in the filled states and at the Fermi level can be too high."], "caution": "The crystal's structure or ground state is in some doubt; see the notes after the results.", "structure": {"cell": {"a": 3.36, "c": 16.424}, "sites": [["Sc", "1a", 0, 0, 0], ["Mg", "2g", 0, 0, 0.2024], ["Mg", "2g", 0, 0, 0.4], ["Ga", "1d", 0.5, 0.5, 0.5], ["Ga", "2h", 0.5, 0.5, 0.1029], ["Ga", "2h", 0.5, 0.5, 0.3001]], "relaxed_in": "r²SCAN", "starting_structure": "a calculated one from the Alexandria database"}, "values": {"filled_shells": {"Sc 3d": {"electrons_per_atom": 2.0, "centre_eV": -1.85, "lower_mark_eV": -5.7, "upper_mark_eV": -0.2}, "Ga 4s": {"electrons_per_atom": 1.5, "centre_eV": -6.16, "lower_mark_eV": -8.9, "upper_mark_eV": -1.7}, "Ga 4p": {"electrons_per_atom": 2.7, "centre_eV": -3.03, "lower_mark_eV": -7.1, "upper_mark_eV": -0.7}}, "states_at_the_fermi_level_per_eV_per_atom": 0.38, "mean_states_per_eV_per_atom_in_ranges_from_the_fermi_level": {"−1.5 to 0 eV": 0.36, "−0.3 to 0 eV": 0.4, "0 to 0.3 eV": 0.39, "0 to 1.5 eV": 0.48}, "shares_at_the_fermi_level_percent": {"Ga 4p": 47, "Sc 3d": 26, "Ga 4s": 12, "the rest": 15}, "states_at_the_fermi_level_per_eV_per_atom_of_its_element": {"Sc 3d": 1.0, "Ga 4s": 0.089, "Ga 4p": 0.36}}, "ground_state": {"method": "r²SCAN", "program": "our DFT code", "energy_above_hull_meV_per_atom": 87, "magnetic_order": "none"}, "notes_on_the_results": {"notes": ["Within 1.5 eV of the Fermi level the density of states, per eV and atom and averaged over about 0.1 eV, is highest (0.64) at +1.25 eV. Within 1.5 eV of the Fermi level it is lowest (0.30) at −0.70 eV.", "The remaining notes are on the crystal's structure and ground state.", "Started from a learned potential's guess instead, DFT relaxes the crystal into another form, with space group P4/mmm and 18.50 Å³ per atom, which is 4 meV per atom lower."]}, "run_times": {"this_property": ["Our DFT code, r²SCAN single point with density of states (10 atoms, 363 k-points, 1,600-point k-mesh for the density of states): 16 s on 16 vCPUs (AMD EPYC)."]}}